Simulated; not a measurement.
{"formula": "Na2BeSiSe4", "space_group": "I-4", "property": "effective masses", "method": {"name": "r²SCAN without spin–orbit coupling or phonons, as the bare bands' conductivity masses, averaged over each edge's carriers at 300 K", "program": "The DFT code and BoltzTraP2 26.3.1", "known_error": "In our tests against HSE06 with spin–orbit coupling, r²SCAN's mean masses were 8% off for the electrons of 12 semiconductors and 13% off for the holes of nine, which were mostly too light."}, "notes": ["A carrier's mass is the harmonic mean over directions.", "The distance to the next band is the least at one k-point, among the states within 0.1 eV of the edge.", "A density-of-states mass gives the effective density of states at 300 K, and can lie under the conductivity mass where a band isn't parabolic.", "The remaining notes are on the crystal's structure and ground state.", "The gap in r²SCAN is typically 20 to 30% too narrow, by our tests."], "values": {"electron_mass_mₑ": 0.55, "electron_masses_by_direction_mₑ": {"in the ab plane": 0.58, "along c": 0.49}, "electron_density_of_states_mass_mₑ": 0.49, "effective_density_of_conduction_states_at_300_K_per_cm3": 8.5e+18, "conduction_bottom_at": "Γ", "distance_to_the_next_conduction_band_eV": 0.28, "hole_mass_mₑ": 0.68, "hole_masses_by_direction_mₑ": {"in the ab plane": 1.0, "along c": 0.42}, "hole_density_of_states_mass_mₑ": 0.69, "effective_density_of_valence_states_at_300_K_per_cm3": 1.4e+19, "valence_top_at": "Γ", "distance_to_the_next_valence_band_eV": 0.49}, "structure": {"cell": {"a": 6.499, "c": 8.896}, "sites": [["Na", "2a", 0, 0, 0], ["Na", "2c", 0, 0.5, 0.25], ["Be", "2b", 0, 0, 0.5], ["Si", "2d", 0, 0.5, 0.75], ["Se", "8g", 0.1713, 0.253, 0.6171]], "relaxed_in": "r²SCAN", "starting_structure": "a calculated one from the Alexandria database"}, "ground_state": {"method": "r²SCAN", "program": "dft", "energy_above_hull_meV_per_atom": 26, "magnetic_order": "none"}, "run_times": {"this_property": ["r²SCAN single point with band energies, 2 runs (8 atoms, 4×4×4 k-mesh): 20 s (bands at 52 k-points) and 20 s (bands at 40 k-points) on 4 vCPUs (Intel Xeon).", "r²SCAN single point with band energies, 4 runs (8 atoms, 4×4×4 k-mesh): from 12 s (bands at 294 k-points) to 27 s (bands at 320 k-points) on 16 vCPUs (Intel Xeon), summing to 78 s.", "BoltzTraP2, band interpolation and Boltzmann transport (8 atoms, 4 bands, 607 irreducible k-points): 27 s on 4 vCPUs (AMD EPYC).", "Together these used 25 vCPU-minutes."]}}